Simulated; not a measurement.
{"material": "amorphous SiO₂/largely crystalline HfO₂ with an oxide layer of 75% Y and 25% Ge", "family": "dipole layers between amorphous silica and largely crystalline hafnia", "design": {"dopant": "Y", "codopant": "Ge", "share": 25}, "added_cations_1e14_per_cm2": {"Ge": 1.81, "Y": 5.44}, "method": "Learned potentials made this structure. NEP89 quenched the two films, and PET-MAD relaxed them, and then, with every mass set to 25 u, melted the middle of the stack at 5000 K, held it at 3200 K for 4.5 ps, cooled it to 1400 K in 9 ps and then to 100 K, and relaxed it. r²SCAN at 500 eV (PAW, Γ point, dipole correction) then relaxed it for up to 12 steps, towards 0.12 eV/Å. Atoms tagged 0 stayed where the potentials put them, and those tagged 2 moved as one body. The undoped stacks' and crystalline oxides' values were calculated beforehand in the DFT code, with the same PAW files. A threshold shift is the vacuum step of a blank, which is the same stack with a layer of HfO₂, less this stack's.", "check_against_measurements": "This method missed its check: for six elements, differences between mean shifts were 0.32 V off, where 0.25 was allowed and predicting no change gives 0.44. That supports a large change's direction, and not its size. The other quantities are unchecked. No measured shift was compared for Ge. Measured with Y alone, in other stacks: −0.14 V for 0.1 nm of its oxide, and −0.22 V for 0.7 nm (Zheng et al., IEEE Transactions on Electron Devices, 2022).", "limits": "There is no silicon channel, gate metal or fixed charge, and the layer was put at the interface by hand. The potentials have no explicit long-range electrostatics. PET-MAD's energies favour large dipoles more than r²SCAN's do, so it probably exaggerates differences between layers. The slab's free faces can set its gap. The melt's height is fixed by an assumed volume for each oxide, which the added thickness mostly repeats.", "note": "This is one small glass. Its step scatters from glass to glass by 0.6 to 1.2 V, depending on the layer, so only the mean of many is a prediction. A state's shares are as the DFT code divides it among the atoms, and another division would give other shares.", "zero_of_the_shifts": "The blank only adds HfO₂ to HfO₂, which should shift nothing, yet its vacuum step lies 0.26 ± 0.05 V from that of the stack with no layer, for an unknown cause. So the zero of these shifts is unsure by about that much, and those from the blank were mostly more negative than the measured ones.", "threshold_shift_of_all_cells_V": {"mean": -0.322, "standard_error": 0.075, "cells": 128, "mean_from_the_stack_with_no_layer": -0.057}, "r2SCAN": {"vacuum_step_hafnia_less_silica_eV": -0.689, "slab_gap_eV": 4.239, "highest_filled_state_shares": {"O": 0.95, "Si": 0.0, "Hf": 0.04, "Ge": 0.0, "Y": 0.01}, "lowest_empty_state_shares": {"O": 0.57, "Si": 0.06, "Hf": 0.03, "Ge": 0.05, "Y": 0.29}, "threshold_shift_V": -0.726, "largest_force_left_eV_per_angstrom": 0.09, "dopants": {"Ge": {"effective_coordination_number": 3.95, "oxygen_bond_angstrom": 1.763, "share_of_its_oxygens_on_Si": 0.0, "share_of_its_oxygens_on_Hf": 0.57}, "Y": {"effective_coordination_number": 4.66, "oxygen_bond_angstrom": 2.251, "share_of_its_oxygens_on_Si": 0.32, "share_of_its_oxygens_on_Hf": 0.53}}, "Si_O_Si_bridges": 45, "oxygens_on_one_Si": 6, "O_O_bonds": 0}, "structure_from_the_learned_potentials": {"cell_angstrom": [10.5, 10.5, 29.0], "elements": "O O O O O Si Si O Si Si Si O Si Si O O O Si O Si Si O O Si Si Si O O O O O Si O O O O O O O O Si O O O Si O O O O O O O O Si O O O Si Si O Si Si Si O Si O Si O O O O O Hf O O O Hf O Hf O O O O O O O Hf O O O Hf Hf O O O O Hf O O O O O O Hf Hf O Hf O Hf O O Hf O O Hf Hf O O Hf O Hf O Hf O Hf O Hf O O Hf O Hf O O Hf O O O O O O O Hf Hf Ge Y O O O Y O O Y O Ge O O Y O O Y O Y O O", "tags": "101011000000111100101101001100010011001110100001010111001011010010110110211222221212112212212221212111111112222111222112211211122212121221211211111111111111111111111", "positions_angstrom": [[9.735, 7.52, 10.522], [6.463, 9.793, 5.241], [8.341, 6.124, 12.182], [7.145, 3.904, 5.621], [6.125, 4.755, 12.446], [9.314, 0.83, 8.972], [5.062, 9.721, 6.079], [4.737, 3.018, 6.165], [2.286, 0.317, 6.158], [1.471, 7.931, 7.427], [6.609, 5.971, 8.514], [3.157, 4.156, 7.895], [2.18, 5.704, 11.946], [9.674, 6.064, 11.273], [1.198, 8.219, 8.971], [2.857, 4.632, 12.891], [5.326, 6.929, 8.139], [5.747, 4.28, 6.356], [2.859, 7.166, 12.423], [3.699, 2.698, 7.354], [0.256, 8.71, 10.159], [5.297, 2.862, 10.886], [3.79, 0.089, 5.522], [6.319, 3.109, 12.144], [8.681, 3.822, 6.189], [6.807, 9.943, 8.508], [9.895, 10.122, 9.946], [4.071, 8.838, 10.833], [4.597, 8.189, 5.969], [6.177, 4.528, 7.907], [0.676, 4.201, 8.533], [4.001, 2.199, 10.195], [8.748, 3.639, 7.809], [8.982, 10.395, 5.301], [0.54, 5.841, 12.111], [6.831, 5.74, 10.065], [1.889, 9.407, 6.87], [8.011, 6.479, 7.793], [9.732, 2.213, 9.753], [7.689, 0.737, 8.998], [2.177, 4.314, 9.198], [4.516, 2.015, 8.573], [5.735, 2.426, 13.507], [9.978, 0.842, 7.518], [9.97, 1.032, 5.902], [5.452, 10.163, 7.618], [8.366, 7.775, 5.478], [2.595, 3.028, 10.078], [2.732, 6.909, 7.175], [1.317, 8.995, 11.324], [0.962, 0.732, 5.294], [3.025, 1.716, 13.985], [3.442, 1.097, 11.284], [2.816, 8.697, 11.846], [9.45, 2.54, 5.542], [2.49, 1.681, 7.032], [5.998, 7.389, 11.802], [7.912, 9.303, 5.82], [5.682, 8.857, 11.173], [6.493, 9.006, 9.762], [9.066, 6.73, 6.533], [6.803, 6.012, 11.658], [4.341, 6.862, 6.83], [4.889, 5.607, 5.925], [2.516, 0.913, 12.664], [9.337, 5.275, 5.852], [9.732, 3.745, 9.096], [6.139, 10.055, 12.121], [0.046, 7.358, 6.863], [2.341, 5.542, 10.274], [9.426, 4.825, 10.241], [7.828, 9.237, 7.453], [9.534, 9.487, 22.219], [0.365, 2.003, 16.472], [1.604, 9.43, 20.097], [0.147, 0.737, 21.94], [6.866, 7.737, 23.31], [5.714, 2.487, 23.75], [4.275, 2.485, 22.23], [2.906, 9.479, 23.692], [9.266, 9.501, 20.15], [0.462, 5.988, 23.755], [8.943, 7.987, 14.588], [5.715, 5.99, 23.75], [4.151, 4.344, 18.193], [9.276, 2.539, 20.047], [6.867, 4.238, 23.316], [2.905, 5.982, 23.703], [4.506, 7.822, 17.894], [0.148, 4.235, 21.943], [9.532, 2.487, 22.222], [3.034, 7.86, 19.583], [2.869, 0.736, 21.745], [5.395, 4.235, 21.934], [2.906, 2.478, 23.708], [4.159, 9.481, 20.097], [9.533, 5.987, 22.218], [1.642, 8.009, 14.918], [0.463, 2.484, 23.759], [9.242, 4.226, 18.038], [4.102, 2.46, 20.025], [4.256, 0.699, 18.119], [4.381, 9.875, 15.798], [5.323, 2.571, 18.16], [10.364, 6.015, 18.163], [6.71, 6.123, 19.355], [0.218, 9.343, 18.601], [5.396, 7.733, 21.924], [4.278, 5.983, 22.229], [2.872, 7.723, 21.744], [8.154, 2.491, 23.688], [7.913, 7.729, 19.667], [1.236, 4.556, 18.542], [3.644, 6.012, 20.119], [1.615, 7.732, 23.329], [1.613, 4.232, 23.335], [8.123, 4.237, 21.731], [1.65, 2.289, 19.511], [5.474, 5.848, 17.492], [8.122, 0.741, 21.73], [6.863, 0.738, 23.313], [9.264, 5.947, 20.064], [2.808, 0.575, 19.619], [8.154, 9.488, 23.68], [2.851, 4.114, 19.643], [1.784, 0.041, 17.912], [7.921, 0.807, 19.56], [2.87, 4.225, 21.751], [0.464, 9.485, 23.757], [4.279, 9.484, 22.221], [6.759, 2.528, 19.769], [1.615, 0.733, 23.331], [9.52, 0.715, 18.311], [0.15, 7.738, 21.935], [7.828, 4.273, 19.496], [5.715, 9.487, 23.743], [8.155, 5.991, 23.682], [1.361, 7.462, 18.497], [8.125, 7.735, 21.728], [6.802, 1.064, 17.697], [6.609, 4.122, 17.725], [5.393, 0.737, 21.928], [0.074, 2.673, 18.324], [5.555, 9.737, 17.593], [7.346, 7.977, 15.358], [9.067, 0.587, 16.112], [5.947, 8.212, 14.335], [4.48, 5.749, 15.692], [7.01, 6.838, 16.619], [9.281, 1.199, 12.243], [4.315, 2.527, 16.273], [10.35, 9.371, 16.452], [6.073, 0.157, 14.139], [8.296, 0.708, 14.07], [0.015, 7.87, 15.489], [9.27, 7.803, 18.248], [10.391, 6.304, 16.238], [2.781, 0.966, 16.149], [2.998, 9.804, 13.039], [6.846, 9.409, 19.201], [3.785, 7.763, 15.007], [7.164, 9.6, 16.164], [4.177, 3.745, 14.418], [0.925, 1.093, 12.496], [7.824, 2.688, 11.844]]}, "structure_after_r2SCAN": {"cell_angstrom": [10.5, 10.5, 29.0], "elements": "O O O O O Si Si O Si Si Si O Si Si O O O Si O Si Si O O Si Si Si O O O O O Si O O O O O O O O Si O O O Si O O O O O O O O Si O O O Si Si O Si Si Si O Si O Si O O O O O Hf O O O Hf O Hf O O O O O O O Hf O O O Hf Hf O O O O Hf O O O O O O Hf Hf O Hf O Hf O O Hf O O Hf Hf O O Hf O Hf O Hf O Hf O Hf O O Hf O Hf O O Hf O O O O O O O Hf Hf Ge Y O O O Y O O Y O Ge O O Y O O Y O Y O O", "tags": "101011000000111100101101001100010011001110100001010111001011010010110110211222221212112212212221212111111112222111222112211211122212121221211211111111111111111111111", "positions_angstrom": [[9.681, 7.546, 10.478], [6.463, 9.793, 5.241], [8.314, 6.148, 12.169], [7.145, 3.904, 5.621], [6.058, 4.836, 12.423], [9.3, 0.841, 8.961], [5.062, 9.721, 6.079], [4.737, 3.018, 6.165], [2.286, 0.317, 6.158], [1.471, 7.931, 7.427], [6.609, 5.971, 8.514], [3.157, 4.156, 7.895], [2.138, 5.752, 11.883], [9.633, 6.098, 11.242], [1.184, 8.227, 8.964], [2.785, 4.64, 12.789], [5.326, 6.929, 8.139], [5.747, 4.28, 6.356], [2.838, 7.187, 12.358], [3.699, 2.698, 7.354], [0.224, 8.72, 10.138], [5.264, 2.925, 10.864], [3.79, 0.089, 5.522], [6.304, 3.2, 12.097], [8.681, 3.822, 6.189], [6.807, 9.943, 8.508], [9.878, 10.131, 9.913], [4.028, 8.835, 10.752], [4.597, 8.189, 5.969], [6.177, 4.528, 7.907], [0.676, 4.201, 8.533], [3.995, 2.224, 10.17], [8.748, 3.639, 7.809], [8.982, 10.395, 5.301], [0.505, 5.892, 12.064], [6.819, 5.767, 10.064], [1.889, 9.407, 6.87], [8.011, 6.479, 7.793], [9.725, 2.226, 9.741], [7.676, 0.755, 8.978], [2.174, 4.331, 9.187], [4.516, 2.015, 8.573], [5.741, 2.523, 13.459], [9.978, 0.842, 7.518], [9.97, 1.032, 5.902], [5.452, 10.163, 7.618], [8.366, 7.775, 5.478], [2.59, 3.059, 10.078], [2.732, 6.909, 7.175], [1.278, 9.007, 11.302], [0.962, 0.732, 5.294], [3.056, 1.781, 13.837], [3.431, 1.076, 11.185], [2.789, 8.712, 11.789], [9.45, 2.54, 5.542], [2.49, 1.681, 7.032], [5.985, 7.455, 11.785], [7.912, 9.303, 5.82], [5.632, 8.899, 11.127], [6.496, 8.994, 9.742], [9.066, 6.73, 6.533], [6.776, 6.078, 11.648], [4.341, 6.862, 6.83], [4.889, 5.607, 5.925], [2.514, 0.94, 12.569], [9.337, 5.275, 5.852], [9.728, 3.762, 9.092], [6.03, 10.152, 12.016], [0.046, 7.358, 6.863], [2.312, 5.589, 10.218], [9.406, 4.852, 10.215], [7.828, 9.237, 7.453], [9.334, 9.69, 22.006], [0.253, 2.2, 16.264], [1.412, 9.629, 19.903], [-0.053, 0.94, 21.727], [6.666, 7.939, 23.097], [5.514, 2.69, 23.536], [4.075, 2.688, 22.017], [2.706, 9.681, 23.479], [9.085, 9.701, 19.929], [0.262, 6.19, 23.542], [8.787, 8.148, 14.429], [5.515, 6.193, 23.536], [3.967, 4.538, 18.008], [9.101, 2.732, 19.822], [6.666, 4.44, 23.102], [2.705, 6.184, 23.49], [4.294, 8.008, 17.644], [-0.052, 4.438, 21.73], [9.331, 2.69, 22.009], [2.844, 8.054, 19.375], [2.669, 0.938, 21.531], [5.195, 4.438, 21.721], [2.706, 2.68, 23.495], [3.973, 9.675, 19.867], [9.333, 6.19, 22.005], [1.5, 8.144, 14.675], [0.262, 2.687, 23.546], [9.061, 4.421, 17.82], [3.908, 2.665, 19.832], [4.059, 0.913, 17.936], [4.264, 10.083, 15.657], [5.143, 2.77, 18.02], [10.182, 6.201, 17.948], [6.527, 6.311, 19.196], [0.049, 9.521, 18.402], [5.196, 7.936, 21.711], [4.077, 6.186, 22.016], [2.672, 7.926, 21.531], [7.953, 2.693, 23.474], [7.744, 7.916, 19.455], [1.05, 4.75, 18.338], [3.463, 6.216, 19.898], [1.414, 7.935, 23.116], [1.413, 4.435, 23.122], [7.922, 4.44, 21.517], [1.472, 2.489, 19.286], [5.306, 6.032, 17.356], [7.922, 0.944, 21.517], [6.663, 0.94, 23.1], [9.086, 6.148, 19.85], [2.611, 0.773, 19.419], [7.953, 9.69, 23.467], [2.657, 4.317, 19.441], [1.611, 0.22, 17.711], [7.753, 0.998, 19.354], [2.67, 4.427, 21.538], [0.263, 9.687, 23.544], [4.079, 9.686, 22.008], [6.587, 2.724, 19.601], [1.415, 0.936, 23.118], [9.343, 0.908, 18.082], [-0.05, 7.94, 21.722], [7.66, 4.463, 19.304], [5.515, 9.69, 23.53], [7.954, 6.194, 23.469], [1.177, 7.649, 18.3], [7.924, 7.938, 21.515], [6.586, 1.24, 17.558], [6.433, 4.315, 17.558], [5.193, 0.94, 21.715], [-0.097, 2.878, 18.107], [5.388, 9.958, 17.443], [7.214, 8.159, 15.25], [9.022, 0.746, 15.883], [5.799, 8.372, 14.243], [4.384, 5.912, 15.53], [6.873, 7.041, 16.526], [9.274, 1.347, 12.155], [4.189, 2.732, 16.119], [10.257, 9.517, 16.236], [5.944, 0.283, 14.024], [8.218, 0.813, 13.881], [-0.111, 8.012, 15.273], [9.096, 7.994, 18.022], [10.262, 6.45, 16.022], [2.665, 1.178, 15.996], [2.991, 9.835, 12.961], [6.665, 9.587, 19.032], [3.658, 7.953, 14.99], [7.051, 9.796, 16.027], [4.174, 3.924, 14.297], [0.92, 1.127, 12.405], [7.814, 2.846, 11.754]]}, "run_times": ["melt and quench of 2 cells with the learned potential PET-MAD, 64 runs (165 atoms): 2,286 to 6,324 s each on 4 vCPUs (AMD EPYC, Intel Xeon).", "r²SCAN relaxation, 128 runs (165 atoms): 93 to 1,275 s each on 16 vCPUs (AMD EPYC, Intel Xeon).", "HSE06 single point, 4 runs (165 atoms): 415 to 929 s each on 16 vCPUs (AMD EPYC, Intel Xeon)."]}